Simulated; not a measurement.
{"formula": "AlF3", "space_group": "P4/mbm", "property": "spin–orbit splittings at the band edges", "method": {"name": "r²SCAN with spin–orbit coupling", "program": "dft", "known_error": "In our tests on 11 semiconductors with no atom heavier than tellurium, r²SCAN's split-off energies were typically 5% under the measured ones (in Carrier and Wei, arXiv:cond-mat/0403409), while its gaps are usually too narrow, and its spin splittings have had only one test against measurement (Sakano et al., arXiv:1205.3005)."}, "notes": ["The bands, and so the gap, were made self-consistent with spin–orbit coupling, with no atom moved.", "The crystal has an inversion, which with time reversal keeps every level twofold, so no band's spins are split.", "The remaining notes are on the crystal's structure and ground state.", "The gap of a halide in r²SCAN is typically 25 to 35% too narrow, by our tests."], "values": {"r²SCAN_gap_without_the_coupling_eV": 8.68, "r²SCAN_gap_with_the_coupling_eV": 8.67, "valence_top_at": "Z", "conduction_bottom_at": "Γ", "valence_spin_splitting_meV": 0, "valence_spin_splitting_coefficient_α_eV_Å": 0, "conduction_spin_splitting_meV": 0, "conduction_spin_splitting_coefficient_α_eV_Å": 0}, "measured": ["Measured on AlF3 (R-3c): band gap 11.0 eV (approximate value)."], "structure": {"cell": {"a": 11.488, "c": 3.597}, "sites": [["Al", "2c", 0, 0.5, 0.5], ["Al", "8j", 0.0759, 0.208, 0.5], ["F", "2d", 0, 0.5, 0], ["F", "4h", 0.2845, 0.7845, 0.5], ["F", "8i", 0.0773, 0.2085, 0], ["F", "8j", 0.0002, 0.3446, 0.5], ["F", "8j", 0.0671, 0.8588, 0.5]], "relaxed_in": "r²SCAN", "starting_structure": "a calculated one from the Materials Project"}, "ground_state": {"method": "r²SCAN", "program": "dft", "energy_above_hull_meV_per_atom": 15, "magnetic_order": "none"}, "notes_on_the_results": {"notes": ["Without the coupling, neither edge is a threefold level that lies clear of the other bands, so no split-off energy is given.", "The remaining notes are on the crystal's structure and ground state.", "The crystal lies 15 meV per atom above another structure of this formula, a measured one (COD 1000467) in space group R-3c."]}, "run_times": {"this_property": ["r²SCAN+SOC single point with band energies (40 atoms, 20 k-points, with a search for the band edges over many further k-points): 39 s on 16 vCPUs (AMD EPYC)."]}}